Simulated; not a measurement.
{"material": "amorphous SiO₂/largely crystalline HfO₂ with an oxide layer of 75% Sc and 25% Ti", "family": "dipole layers between amorphous silica and largely crystalline hafnia", "design": {"dopant": "Ti", "codopant": "Sc", "share": 75}, "added_cations_1e14_per_cm2": {"Sc": 5.44, "Ti": 1.81}, "method": "Learned potentials made this structure. NEP89 quenched the two films, and PET-MAD relaxed them, and then, with every mass set to 25 u, melted the middle of the stack at 5000 K, held it at 3200 K for 4.5 ps, cooled it to 1400 K in 9 ps and then to 100 K, and relaxed it. r²SCAN at 500 eV (PAW, Γ point, dipole correction) then relaxed it for up to 12 steps, towards 0.12 eV/Å. Atoms tagged 0 stayed where the potentials put them, and those tagged 2 moved as one body. The undoped stacks' and crystalline oxides' values were calculated beforehand in the DFT code, with the same PAW files. A threshold shift is the vacuum step of a blank, which is the same stack with a layer of HfO₂, less this stack's.", "check_against_measurements": "This method missed its check: for six elements, differences between mean shifts were 0.32 V off, where 0.25 was allowed and predicting no change gives 0.44. That supports a large change's direction, and not its size. The other quantities are unchecked. Measured with Sc alone, in other stacks: −0.05 V for a whole film of its oxide, with fixed charge taken out (Adachi et al., ECS Transactions 11(4), 157, 2007). Measured with Ti alone, in other stacks: about +0.25 V for 1 nm of its oxide (Maeng et al., Applied Physics Letters 96, 082905, 2010).", "limits": "There is no silicon channel, gate metal or fixed charge, and the layer was put at the interface by hand. The potentials have no explicit long-range electrostatics. PET-MAD's energies favour large dipoles more than r²SCAN's do, so it probably exaggerates differences between layers. The slab's free faces can set its gap. The melt's height is fixed by an assumed volume for each oxide, which the added thickness mostly repeats.", "note": "This is one small glass. Its step scatters from glass to glass by 0.6 to 1.2 V, depending on the layer, so only the mean of many is a prediction. A state's shares are as the DFT code divides it among the atoms, and another division would give other shares.", "zero_of_the_shifts": "The blank only adds HfO₂ to HfO₂, which should shift nothing, yet its vacuum step lies 0.26 ± 0.05 V from that of the stack with no layer, for an unknown cause. So the zero of these shifts is unsure by about that much, and those from the blank were mostly more negative than the measured ones. This layer's mean shift is negative from the blank and positive from the stack with no layer, so the calculation doesn't show which way it moves a threshold.", "threshold_shift_of_all_cells_V": {"mean": -0.134, "standard_error": 0.06, "cells": 128, "mean_from_the_stack_with_no_layer": 0.131}, "r2SCAN": {"vacuum_step_hafnia_less_silica_eV": -2.239, "slab_gap_eV": 3.294, "highest_filled_state_shares": {"Si": 0.02, "O": 0.95, "Hf": 0.0, "Sc": 0.01, "Ti": 0.01}, "lowest_empty_state_shares": {"Si": 0.0, "O": 0.21, "Hf": 0.04, "Sc": 0.03, "Ti": 0.73}, "threshold_shift_V": 0.711, "largest_force_left_eV_per_angstrom": 0.077, "dopants": {"Sc": {"effective_coordination_number": 4.75, "oxygen_bond_angstrom": 2.062, "share_of_its_oxygens_on_Si": 0.38, "share_of_its_oxygens_on_Hf": 0.69}, "Ti": {"effective_coordination_number": 4.15, "oxygen_bond_angstrom": 1.851, "share_of_its_oxygens_on_Si": 0.33, "share_of_its_oxygens_on_Hf": 0.56}}, "Si_O_Si_bridges": 41, "oxygens_on_one_Si": 14, "O_O_bonds": 0}, "structure_from_the_learned_potentials": {"cell_angstrom": [10.5, 10.5, 29.0], "elements": "Si O O O O O O O O O Si O Si O O Si Si Si O O O O Si O O O O O Si O O Si O O O Si Si O O O O O O O O Si O Si O O Si Si Si O Si Si Si Si O O Si O O Si O O O Si O O Si O O O Hf Hf Hf O O Hf Hf O O O O Hf O O O Hf O O Hf O O O Hf O O Hf Hf Hf O Hf O O O O Hf O Hf O O O Hf Hf O O O O Hf O Hf O Hf O O O O Hf O O O O O O O Hf O O O O Hf Hf Sc O O Sc O O O O O O Ti O Sc O O Sc Ti Sc O Sc O", "tags": "101111111000101100001001001001001111110001001000101111111000110011000111211211111111222211121212121221211221222221112122212122121222112111211222111111111111111111111", "positions_angstrom": [[8.313, 9.11, 14.037], [1.604, 3.578, 8.688], [9.086, 1.639, 9.616], [0.926, 2.241, 10.832], [6.864, 4.313, 11.177], [8.292, 9.64, 9.882], [6.445, 3.798, 17.803], [3.949, 6.874, 10.594], [7.802, 9.438, 12.475], [5.848, 6.997, 9.05], [1.526, 3.075, 7.154], [8.261, 9.441, 5.423], [4.796, 7.08, 11.993], [1.726, 1.472, 7.089], [9.835, 8.077, 11.651], [0.934, 7.698, 11.568], [8.939, 3.014, 6.07], [4.393, 4.19, 7.096], [9.164, 0.213, 7.546], [5.529, 4.785, 6.038], [5.186, 0.237, 10.77], [5.599, 0.946, 6.252], [9.341, 0.075, 5.929], [9.088, 2.566, 12.046], [7.541, 5.536, 7.608], [2.897, 3.779, 6.491], [0.764, 0.348, 18.027], [0.413, 10.182, 5.667], [8.28, 0.438, 8.867], [1.284, 6.143, 11.952], [4.138, 5.215, 8.329], [7.196, 8.347, 6.056], [2.755, 4.057, 11.126], [8.726, 5.524, 12.377], [10.048, 0.156, 11.519], [9.927, 1.693, 11.005], [2.217, 8.643, 9.074], [4.661, 8.534, 12.707], [1.435, 9.415, 7.907], [3.192, 10.084, 6.019], [8.231, 4.339, 5.366], [6.374, 6.787, 11.866], [5.116, 2.912, 7.792], [6.744, 0.899, 8.582], [8.154, 6.504, 9.934], [7.1, 5.345, 6.048], [7.702, 2.66, 7.093], [7.386, 6.855, 8.552], [2.853, 9.726, 10.096], [7.171, 6.848, 5.368], [2.183, 2.917, 10.081], [4.293, 6.657, 9.027], [0.57, 2.639, 15.202], [3.307, 1.784, 9.712], [4.013, 0.288, 9.699], [7.559, 5.798, 11.307], [9.023, 9.431, 11.323], [1.708, 10.411, 6.65], [7.702, 8.119, 7.585], [9.097, 1.572, 5.278], [1.928, 5.0, 15.249], [3.949, 5.938, 12.795], [4.488, 10.1, 8.248], [6.295, 1.896, 7.39], [1.197, 7.797, 9.968], [1.566, 8.953, 15.52], [5.653, 8.899, 6.073], [4.717, 10.113, 6.639], [10.487, 3.394, 6.58], [9.503, 10.169, 14.282], [2.571, 5.203, 12.277], [3.265, 7.66, 8.294], [4.566, 5.883, 23.722], [0.917, 5.925, 20.094], [4.835, 9.631, 17.435], [6.005, 9.386, 22.195], [6.442, 4.609, 15.902], [3.335, 2.667, 18.876], [1.083, 7.395, 17.895], [7.3, 0.573, 19.614], [2.321, 7.35, 19.625], [0.991, 2.382, 20.03], [9.109, 4.405, 18.651], [6.647, 5.88, 19.975], [2.125, 5.885, 23.671], [0.755, 2.385, 22.19], [9.817, 9.384, 23.722], [4.89, 0.636, 21.904], [1.927, 3.439, 15.821], [4.974, 2.269, 17.804], [1.256, 9.291, 20.04], [10.139, 7.635, 21.907], [0.165, 10.387, 15.836], [4.891, 7.634, 21.909], [3.872, 0.08, 18.947], [10.141, 4.136, 21.906], [7.657, 7.658, 16.257], [2.125, 2.385, 23.663], [6.095, 6.479, 15.809], [8.671, 4.133, 23.299], [6.008, 2.384, 22.2], [7.415, 3.985, 19.566], [9.817, 5.884, 23.722], [7.303, 7.795, 19.577], [6.278, 0.676, 17.866], [4.89, 4.133, 21.908], [2.166, 0.632, 21.708], [6.495, 1.839, 12.854], [0.756, 5.886, 22.196], [2.125, 9.388, 23.669], [3.418, 4.132, 23.296], [7.376, 2.387, 23.678], [7.418, 4.13, 21.715], [4.849, 3.281, 15.914], [2.238, 4.217, 19.582], [10.162, 5.781, 17.588], [7.418, 0.64, 21.715], [9.374, 9.178, 16.772], [7.417, 7.634, 21.714], [4.566, 9.384, 23.719], [3.419, 0.633, 23.294], [1.41, 1.302, 14.718], [6.005, 5.883, 22.198], [10.219, 3.61, 14.308], [3.42, 7.633, 23.297], [7.375, 9.388, 23.669], [6.113, 9.378, 20.137], [2.168, 4.136, 21.71], [3.488, 8.168, 18.114], [8.67, 7.634, 23.298], [9.819, 2.383, 23.719], [10.139, 0.634, 21.904], [8.627, 9.514, 19.648], [0.983, 4.261, 18.027], [4.566, 2.382, 23.722], [6.1, 2.367, 20.015], [4.064, 0.901, 16.518], [2.125, 0.649, 19.515], [7.376, 5.886, 23.671], [8.602, 2.066, 19.372], [8.88, 7.216, 18.395], [2.168, 7.634, 21.713], [0.755, 9.385, 22.194], [8.671, 0.634, 23.298], [3.504, 1.94, 14.961], [4.039, 8.714, 15.745], [0.506, 5.745, 15.604], [9.26, 5.391, 14.255], [7.042, 9.252, 15.038], [8.754, 7.571, 14.419], [6.451, 8.353, 17.783], [4.002, 0.531, 13.653], [2.214, 4.528, 13.716], [7.444, 4.134, 14.278], [7.5, 3.248, 12.564], [8.499, 5.651, 16.288], [10.187, 8.993, 18.566], [1.766, 8.618, 12.576], [3.464, 5.749, 19.503], [10.214, 2.587, 18.368], [2.641, 7.747, 16.478], [5.704, 0.02, 12.577], [3.001, 6.03, 15.89], [3.091, 9.259, 13.828], [10.132, 1.984, 16.384]]}, "structure_after_r2SCAN": {"cell_angstrom": [10.5, 10.5, 29.0], "elements": "Si O O O O O O O O O Si O Si O O Si Si Si O O O O Si O O O O O Si O O Si O O O Si Si O O O O O O O O Si O Si O O Si Si Si O Si Si Si Si O O Si O O Si O O O Si O O Si O O O Hf Hf Hf O O Hf Hf O O O O Hf O O O Hf O O Hf O O O Hf O O Hf Hf Hf O Hf O O O O Hf O Hf O O O Hf Hf O O O O Hf O Hf O Hf O O O O Hf O O O O O O O Hf O O O O Hf Hf Sc O O Sc O O O O O O Ti O Sc O O Sc Ti Sc O Sc O", "tags": "101111111000101100001001001001001111110001001000101111111000110011000111211211111111222211121212121221211221222221112122212122121222112111211222111111111111111111111", "positions_angstrom": [[8.159, 8.772, 14.004], [1.604, 3.578, 8.688], [9.096, 1.616, 9.619], [0.907, 2.151, 10.829], [6.797, 4.181, 11.057], [8.266, 9.63, 9.882], [6.269, 3.391, 17.794], [3.928, 6.786, 10.599], [7.695, 9.227, 12.454], [5.848, 6.997, 9.05], [1.526, 3.075, 7.154], [8.261, 9.441, 5.423], [4.732, 6.91, 12.016], [1.726, 1.472, 7.089], [9.778, 8.007, 11.632], [0.866, 7.599, 11.528], [8.939, 3.014, 6.07], [4.393, 4.19, 7.096], [9.164, 0.213, 7.546], [5.529, 4.785, 6.038], [5.149, 0.139, 10.761], [5.599, 0.946, 6.252], [9.341, 0.075, 5.929], [9.032, 2.515, 12.029], [7.541, 5.536, 7.608], [2.897, 3.779, 6.491], [0.568, -0.072, 18.017], [0.413, 10.182, 5.667], [8.28, 0.438, 8.867], [1.193, 6.033, 11.872], [4.138, 5.215, 8.329], [7.196, 8.347, 6.056], [2.722, 3.976, 11.104], [8.651, 5.337, 12.336], [9.945, 0.104, 11.589], [9.9, 1.629, 11.022], [2.188, 8.614, 9.07], [4.616, 8.355, 12.742], [1.435, 9.415, 7.907], [3.192, 10.084, 6.019], [8.231, 4.339, 5.366], [6.303, 6.583, 11.907], [5.116, 2.912, 7.792], [6.744, 0.899, 8.582], [8.112, 6.45, 9.95], [7.1, 5.345, 6.048], [7.702, 2.66, 7.093], [7.386, 6.855, 8.552], [2.82, 9.683, 10.1], [7.171, 6.848, 5.368], [2.148, 2.85, 10.06], [4.294, 6.643, 9.032], [0.418, 2.279, 15.19], [3.279, 1.732, 9.695], [3.98, 0.24, 9.691], [7.497, 5.656, 11.265], [8.951, 9.36, 11.335], [1.708, 10.411, 6.65], [7.702, 8.119, 7.585], [9.097, 1.572, 5.278], [1.73, 4.692, 15.213], [3.82, 5.807, 12.809], [4.488, 10.1, 8.248], [6.295, 1.896, 7.39], [1.15, 7.758, 9.938], [1.402, 8.597, 15.527], [5.653, 8.899, 6.073], [4.717, 10.113, 6.639], [10.487, 3.394, 6.58], [9.36, 9.808, 14.29], [2.451, 5.086, 12.258], [3.263, 7.651, 8.314], [4.322, 5.428, 23.717], [0.67, 5.486, 20.081], [4.619, 9.245, 17.48], [5.76, 8.931, 22.19], [6.306, 4.233, 15.875], [3.124, 2.274, 18.864], [0.86, 6.981, 17.901], [7.08, 0.132, 19.614], [2.08, 6.921, 19.616], [0.762, 1.955, 20.026], [8.893, 3.978, 18.64], [6.426, 5.434, 19.978], [1.88, 5.43, 23.666], [0.51, 1.93, 22.185], [9.572, 8.93, 23.717], [4.646, 0.181, 21.899], [1.785, 3.118, 15.739], [4.786, 1.877, 17.815], [1.01, 8.858, 20.044], [9.894, 7.18, 21.902], [-0.001, 10.015, 15.846], [4.647, 7.179, 21.904], [3.661, -0.294, 18.987], [9.896, 3.681, 21.901], [7.447, 7.292, 16.211], [1.88, 1.931, 23.658], [5.901, 6.084, 15.803], [8.426, 3.679, 23.294], [5.763, 1.93, 22.195], [7.202, 3.545, 19.554], [9.572, 5.43, 23.717], [7.072, 7.355, 19.55], [6.077, 0.267, 17.867], [4.646, 3.679, 21.903], [1.921, 0.178, 21.703], [6.423, 1.646, 12.765], [0.511, 5.431, 22.191], [1.88, 8.934, 23.664], [3.174, 3.678, 23.291], [7.131, 1.933, 23.673], [7.174, 3.676, 21.71], [4.71, 2.889, 15.904], [2.013, 3.784, 19.57], [9.954, 5.368, 17.589], [7.173, 0.185, 21.71], [9.174, 8.816, 16.77], [7.173, 7.18, 21.709], [4.321, 8.929, 23.714], [3.174, 0.178, 23.288], [1.262, 0.938, 14.732], [5.76, 5.429, 22.193], [10.062, 3.278, 14.34], [3.175, 7.178, 23.292], [7.13, 8.933, 23.664], [5.87, 8.932, 20.126], [1.924, 3.682, 21.704], [3.249, 7.796, 18.141], [8.425, 7.179, 23.293], [9.574, 1.929, 23.714], [9.894, 0.179, 21.899], [8.392, 9.07, 19.655], [0.778, 3.83, 17.996], [4.321, 1.927, 23.717], [5.872, 1.928, 20.009], [3.846, 0.521, 16.558], [1.893, 0.221, 19.516], [7.131, 5.431, 23.666], [8.378, 1.626, 19.363], [8.668, 6.799, 18.394], [1.923, 7.18, 21.708], [0.511, 8.93, 22.189], [8.426, 0.18, 23.293], [3.354, 1.608, 14.998], [3.877, 8.342, 15.781], [0.32, 5.42, 15.622], [9.106, 5.078, 14.219], [6.884, 8.897, 15.008], [8.579, 7.226, 14.392], [6.249, 7.952, 17.765], [3.936, 0.276, 13.687], [1.998, 4.38, 13.653], [7.276, 3.902, 14.19], [7.372, 3.081, 12.447], [8.312, 5.272, 16.268], [9.958, 8.569, 18.556], [1.713, 8.464, 12.569], [3.224, 5.329, 19.517], [9.993, 2.176, 18.36], [2.446, 7.386, 16.479], [5.619, -0.173, 12.557], [2.818, 5.676, 15.898], [3.029, 9.002, 13.865], [9.982, 1.617, 16.372]]}, "run_times": ["melt and quench of 2 cells with the learned potential PET-MAD, 64 runs (165 atoms): 2,443 to 5,454 s each on 4 vCPUs (AMD EPYC, Intel Xeon).", "r²SCAN relaxation, 128 runs (165 atoms): 82 to 1,142 s each on 16 vCPUs (AMD EPYC, Intel Xeon).", "HSE06 single point, 4 runs (165 atoms): 401 to 666 s each on 16 vCPUs (AMD EPYC)."]}